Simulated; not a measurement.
{"formula": "Sr2MgIr4Ga3", "space_group": "P-4m2", "property": "optical response and colour of a metal", "method": {"name": "r²SCAN", "program": "dft", "known_error": "In our tests on 21 metals, its reflectance near 633 nm missed the measured one by 4 percentage points in the median, but by 19 to 28 in copper, TiN and AuAl₂, and in an earlier test by 38 in VN."}, "notes": ["The spectrum is that of independent particles, without local fields or spin–orbit coupling. The free electrons' damping isn't calculated, but taken as 0.1 eV. The transitions between bands are smeared by 0.1 eV, and their lifetimes, which would smooth peaks and dips, are left out.", "A reflectance is a flat surface's at normal incidence, and the colour is that of its mirror reflection in daylight. They and ε are means over polarisations. The film is free-standing and has that mean ε, and the sunlight is AM1.5G. The sphere is far smaller than the wavelength, and a value for a range is a mean over photon energy. The dip is the lowest clear local minimum from 390 to 750 nm, and its place is only rough.", "The lowest plasmon is taken as the first energy at which ε₁ rises through zero with an ε₂ under 2, or under 5 if that zero is sharp. The strongest peak of energy loss can lie far higher. Over 8 eV ε₁ often grazes zero, so the plasmon can be many eV wide, and another zero could have counted. Its energy hasn't been tested against measurement."], "values": {"unscreened_plasma_energy_of_free_electrons_eV": 3.3, "least_unscreened_plasma_energy_over_polarisations_eV": 2.64, "polarisation_of_plasmon_and_onset": "across c", "lowest_plasmon_eV": 13.4, "interband_onset_eV": null, "reflectance_percent": {"450 nm": 53, "550 nm": 55, "633 nm": 55, "650 nm": 55}, "permittivity_at_633_nm": {"ε1": 0.31, "ε2": 22}, "dip_in_reflectance": {"wavelength_nm": 420, "reflectance_percent": 50}, "interband_ε2": {"0.5 eV": 64, "0.75 eV": 42, "1 eV": 31, "1.25 eV": 23, "1.5 eV": 23, "2 eV": 21, "3 eV": 13, "5 eV": 4.6}, "colour_CIELAB": {"L*": 79, "a*": -1, "b*": 2, "C*": 2}, "sunlight_absorbed_by_an_opaque_piece_percent": 43, "daylight_through_a_10_nm_film_percent": 23, "width_of_hyperbolic_range_eV": 0.0, "absorption_of_a_small_sphere_in_water_um2_per_um3": {"400 to 700 nm": 16, "700 to 1350 nm": 5.8}, "mean_interband_ε2_from_800_to_2500_nm": 34}, "structure": {"cell": {"a": 4.289, "c": 10.465}, "sites": [["Sr", "2g", 0, 0.5, 0.2589], ["Mg", "1a", 0, 0, 0], ["Ir", "1c", 0.5, 0.5, 0.5], ["Ir", "1d", 0, 0, 0.5], ["Ir", "2g", 0, 0.5, 0.8635], ["Ga", "1b", 0.5, 0.5, 0], ["Ga", "2g", 0, 0.5, 0.6221]], "relaxed_in": "r²SCAN", "starting_structure": "a calculated one from the Alexandria database"}, "ground_state": {"method": "r²SCAN", "program": "dft", "energy_above_hull_meV_per_atom": 41, "magnetic_order": "none"}, "notes_on_the_results": {"notes": ["The free electrons' plasma energy is 3.30 eV (3.6 across c and 2.6 along c). The plasmon is given for light polarised across c, where the crystal conducts best. That polarisation's ε₁ first rises through zero at 1.21 eV, but with an ε₂ of 19 that is too damped to count as a plasmon. The lowest zero that is sharp, or has little loss, is the plasmon at 13.40 eV. By axis, the lowest plasmons are: none under 8 eV (a zero at 1.21 eV is too damped) across c and 6.71 eV (a zero at 0.25 eV is too damped) along c.", "For light polarised across c, the ε₂ of the transitions between bands is already over 1 at 0.3 eV, the lowest energy that is looked at, so no onset is given. A clear window, in which it stays under 1 just above the plasmon, is looked for only where the plasmon lies under 5 eV.", "At 633 nm, by axis, ε is 2.9 + 22i across c and −5.0 + 22i along c. Depending on the polarisation, it reflects 53% across c and 60% along c, a contrast of 6 points by the unrounded values.", "The absorption of a small sphere of it in water has no strong, clear peak between 0.5 and 5 eV, but rises to 104 μm² per μm³ by 5 eV. The sphere's plasmon needs ε₁ near −3.5 and a small ε₂.", "From 1.22 eV to 2.23 eV, ε₁ is negative for one polarisation and positive for another, and that is the widest of several such stretches. But to count as hyperbolic it has to be larger in size than ε₂ in both, and no such range is 0.05 eV wide. Within that stretch it comes nearest at 1.90 eV, where ε is 4.2 + 22i across c and −4.1 + 23i along c."]}, "run_times": {"this_property": ["r²SCAN single point with independent-particle optics (10 atoms, 294 k-points, 147-point k-mesh for the optics, 156 bands, k·p interpolation between the k-points): 93 s on 4 vCPUs (AMD EPYC)."]}}